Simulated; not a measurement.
{"formula": "Na2B2S7", "space_group": "C2/c", "property": "spin–orbit splittings at the band edges", "method": {"name": "r²SCAN with spin–orbit coupling", "program": "dft", "known_error": "In our tests on 11 semiconductors with no atom heavier than tellurium, r²SCAN's split-off energies were typically 5% under the measured ones (in Carrier and Wei, arXiv:cond-mat/0403409), while its gaps are usually too narrow, and its spin splittings have had only one test against measurement (Sakano et al., arXiv:1205.3005)."}, "notes": ["The bands, and so the gap, were made self-consistent with spin–orbit coupling, with no atom moved.", "The crystal has an inversion, which with time reversal keeps every level twofold, so no band's spins are split.", "Coordinates of k are in the reciprocal axes of the conventional cell.", "The remaining notes are on the crystal's structure and ground state.", "The gap in r²SCAN is typically 20 to 30% too narrow, by our tests."], "structure": {"cell": {"a": 14.122, "b": 6.433, "c": 11.287, "beta": 120.62}, "sites": [["Na", "8f", 0.1052, 0.2292, 0.0352], ["B", "8f", 0.1177, 0.2845, 0.351], ["S", "4e", 0, 0.4774, 0.25], ["S", "8f", 0.0813, 0.0112, 0.2729], ["S", "8f", 0.1296, 0.3097, 0.5262], ["S", "8f", 0.2399, 0.3834, 0.3389]], "relaxed_in": "r²SCAN", "starting_structure": "a guess, made by putting other elements into another crystal's structure, and relaxing or resizing it with learned potentials"}, "values": {"r²SCAN_gap_without_the_coupling_eV": 2.71, "r²SCAN_gap_with_the_coupling_eV": 2.7, "valence_top_at": "Γ", "conduction_bottom_at": "near k = (0, 0.5, 0)", "valence_spin_splitting_meV": 0, "valence_spin_splitting_coefficient_α_eV_Å": 0, "conduction_spin_splitting_meV": 0, "conduction_spin_splitting_coefficient_α_eV_Å": 0}, "ground_state": {"method": "r²SCAN", "program": "dft", "energy_above_hull_meV_per_atom": 1, "magnetic_order": "none"}, "notes_on_the_results": {"notes": ["Without the coupling, neither edge is a threefold level that lies clear of the other bands, so no split-off energy is given."]}, "run_times": {"this_property": ["r²SCAN+SOC single point with band energies (22 atoms, 24 k-points, with a search for the band edges over many further k-points): 27 s on 16 vCPUs (Intel Xeon)."]}}